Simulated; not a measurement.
{"formula": "Na3LiU3S8", "space_group": "R-3m", "property": "magnetic ground state among collinear orders", "method": {"name": "r²SCAN", "program": "dft", "known_error": "On compounds of Ce, Yb and the actinides in our tests, it told rightly whether a magnet has a net moment or is an antiferromagnet in 29 of 41, and gave moments to 30 of 43 that have no magnetic order. Its competing phases and elements may have used any of our builds. Put on one zero, their energies agreed within 0.13 meV per atom in nine of ten, but about one magnetic run in fifty ended in another state."}, "notes": ["The moments are spins alone, and a site's is that within a sphere whose radius is about 0.4 of its atom's shortest bond.", "A label such as S1 counts that element's sites, in the structure's order.", "The values with spin–orbit coupling rest on a further run, with no atom moved and the spins started along c. All the others leave it out. A small change in an actinide's spin doesn't show that the coupling matters little.", "A partly filled 5f shell has several states in r²SCAN, and a calculation can end in one that is up to 0.1 eV per atom above the lowest, with another gap and another ranking of the magnetic orders.", "The moments on uranium are the spins alone, without the orbital moment, which opposes the spin and is usually as large or larger. The real moments on uranium, and their order, may be quite different, or they may vanish.", "r²SCAN puts the filled 5f levels of uranium too high and the empty ones too low, so the real gap may be much wider than r²SCAN's.", "With spin–orbit coupling a gap in r²SCAN is usually too narrow, so it needn't be nearer the real one than the gap without."], "caution": "Some of these results are doubtful; see the notes after them.", "structure": {"cell": {"a": 7.963, "c": 19.679}, "sites": [["Na", "9d", 0.5, 0, 0.5], ["Li", "3a", 0, 0, 0], ["U", "9e", 0.5, 0, 0], ["S", "6c", 0, 0, 0.2549], ["S", "18h", 0.1624, 0.8376, 0.5939]], "relaxed_in": "r²SCAN", "starting_structure": "a calculated one from the Alexandria database"}, "values": {"magnetic_order": "ferromagnetic", "kind_of_order_is_decided_in_this_method": false, "net_moment_μB_per_formula_unit": 6.0, "magnetisation_T": 0.19, "site_moments_μB": {"U": 1.91, "S1": -0.04, "S2": -0.07}, "with_spin_orbit": {"sizes_of_spin_moments_μB": {"U": 1.78}, "net_spin_moment_μB_per_formula_unit": 5.67}, "without_it_on_the_same_k_points": {"sizes_of_spin_moments_μB": {"U": 1.91}, "net_spin_moment_μB_per_formula_unit": 6.0}}, "ground_state": {"method": "r²SCAN", "program": "dft", "energy_above_hull_meV_per_atom": 44}, "notes_on_the_results": {"notes": ["By their coarse meshes of k-points, the list's energies can be several meV off.", "The magnetic order is undecided, since the lowest states are too close to rank with confidence. One of them has opposed spins and no net moment, and the values are for another.", "No state is clearly lower than this one, of those found from nine collinear starts. The list's distances and energies, per U, are from rougher runs with fewer k-points, on the structure relaxed from parallel spins. With the full k-points, and relaxed only where that promised a gain, the best other state lies 0.1 meV per U lower. That is so slight that parallel spins are shown by convention. The list leaves out further states, from +40 up."]}}